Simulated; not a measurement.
{"formula": "Cu2MgGeSe4", "space_group": "I-42m", "property": "piezoelectric response", "method": {"name": "r²SCAN, from the Berry phases and stresses of strained cells, the Born charges and the vibrations at Γ, at 0 K", "program": "dft", "known_error": "In our tests of r²SCAN on three crystals like wurtzite, d₃₃ was 2 to 20% from the measured one, and a soft crystal's coefficients, or those whose electrons' and atoms' parts largely cancel, can be much further off."}, "notes": ["The coefficients are the independent ones of one domain, in Voigt's notation, with x along a and y in the plane of a and b. e is for a held strain, and d for a free crystal.", "The remaining notes are on the crystal's structure and ground state.", "r²SCAN puts Cu's and Ag's filled d levels too high, so such a compound's gap is typically 0.6 to 1.1 eV too narrow, and can close."], "caution": "Some of these results are doubtful; see the notes after them.", "values": {"largest_longitudinal_e_C_per_m2": 0.08, "largest_longitudinal_d_pC_per_N": 1.1, "largest_shear_d_pC_per_N": 2.0, "size_of_hydrostatic_d_pC_per_N": 0.0, "largest_longitudinal_g_mV_m_per_N": 10.9, "largest_thickness_coupling_k2_percent": 0.1, "largest_shear_thickness_coupling_k2_percent": 0.1, "largest_clamped_film_e31f_C_per_m2": 0.07, "largest_harvesting_figure_GPa": 0.0, "e_C_per_m2": {"e14": -0.07, "e36": -0.07}, "d_pC_per_N": {"d14": -1.9, "d36": -2.0}, "elastic_constants_GPa": {"C11": 85.4, "C12": 55.6, "C13": 52.3, "C33": 80.4, "C44": 34.6, "C66": 35.7}}, "structure": {"cell": {"a": 5.72, "c": 11.06}, "sites": [["Cu", "4d", 0, 0.5, 0.25], ["Mg", "2a", 0, 0, 0], ["Ge", "2b", 0, 0, 0.5], ["Se", "8i", 0.2357, 0.2357, 0.3678]], "relaxed_in": "r²SCAN", "starting_structure": "a calculated one, made by putting other elements into a structure from the Materials Project or the Crystallography Open Database and relaxing it with the learned potential PET-OMat"}, "ground_state": {"method": "r²SCAN", "program": "dft", "energy_above_hull_meV_per_atom": 18, "magnetic_order": "none"}, "notes_on_the_results": {"notes": ["The longitudinal e is largest in size along (x, y, z) = (0.58, 0.58, 0.58), at −0.08 C/m². Of that, +0.64 comes from the electrons with the atoms held, and −0.72 from the atoms' shifts.", "A plate's most nearly longitudinal thickness vibration has a coupling k² of up to 0.1%, with the plate's normal along (x, y, z) = (0.57, 0.57, 0.58). Along it, the static permittivity with the cell held is 11.6, and the stiffness against stretching is 110 GPa. A shear thickness vibration's k² is up to 0.1%, with the normal along (x, y, z) = (0.71, 0.00, 0.70). Its motion is along (x, y, z) = (0.00, 1.00, 0.00), with an e of 0.07 C/m² in size and a stiffness at zero field of 35.2 GPa. The static permittivity along that normal is 11.7.", "In a film that its substrate holds in the plane, the transverse coefficient e₃₁,f, which is the charge on its faces for a stretch in the plane, is up to 0.07 C/m² in size, with the film's normal along c. With that normal, e₃₁,f is −0.07 C/m² for a stretch along (x, y, z) = (0.71, 0.71, 0.00), against +0.07 for one across that. Of the −0.07, +0.50 comes from the electrons with the atoms held, and −0.57 from the atoms' shifts. The harvesting figure e₃₁,f²/ε is under 0.1 GPa.", "In size, the largest longitudinal d is 1.1 pC/N, along (x, y, z) = (0.58, 0.58, 0.58). The largest voltage coefficient g of a plate with electrodes on its faces, which is d over the free crystal's permittivity, both along its normal, is 10.9 mV m/N, along (x, y, z) = (0.58, 0.58, 0.57). The largest shear coefficient of any cut is 2.0 pC/N in size, with the field along c, and the shear in the plane normal to the field. The crystal isn't polar, so an equal pressure on all sides gives no polarisation.", "No total e here reaches 0.1 C/m², and two programs' values can differ by 0.02 C/m², so e and the figures that follow from it are rough."]}, "run_times": {"this_property": ["r²SCAN DFPT Γ-point phonons, permittivity and Born charges with their ground state (8 atoms, 200 k-points, further k-points of its own for the field's response): 68 s on 16 vCPUs (AMD EPYC).", "r²SCAN single point with Berry-phase polarisation, 3 runs (8 atoms, 8×8×8 k-mesh): 74 s to 1.9 min each on 4 vCPUs (AMD EPYC), summing to 4.8 min.", "r²SCAN single point with Berry-phase polarisation, 2 runs (8 atoms, 8×8×8 k-mesh): 42 to 51 s each on 16 vCPUs (AMD EPYC).", "Together these used 62 vCPU-minutes."]}}